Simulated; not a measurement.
{"formula": "YMgPt2Zn2", "space_group": "P-3m1", "property": "relaxed structure and formation energy", "method": {"name": "r²SCAN", "program": "our DFT code", "known_error": "On alloys and other crystals with few anions or none in our tests, it missed measured formation enthalpies by 0.05 eV per atom and volumes by 1.5% on average. Its competing phases and elements may have used any of our builds. Put on one zero, their energies agreed within 0.13 meV per atom in nine of ten, but about one magnetic run in fifty ended in another state."}, "notes": ["A learned potential took the relaxation's first steps, and DFT finished it. No distortion of lower symmetry was looked for, except any that an order of spins or orbitals brings, so the crystal may be unstable against one.", "The values with spin–orbit coupling rest on a further run, with no atom moved. All the others leave it out. In our tests on six compounds, our DFT code and VASP differed by 0.01 eV per atom on average in the coupling's effect on the formation energy.", "The hull is built from a list of measured and predicted phases of these elements, in the same method. Most of those were relaxed by a learned potential and then loosely by DFT, which in a few left the potential's cell as it was.", "In our tests the cohesive energies of 22 transition metals missed by 0.4 eV per atom on average, and a compound carries its elements' errors in proportion.", "The states at the Fermi level are averaged over about 0.1 eV.", "The formation energy is relative to hcp Y (ferromagnetic in r²SCAN, unlike the real metal; the moments lower that metal by about 40 meV per Y atom), hcp Mg, fcc Pt and hcp Zn.", "Our list of phases has no other structure of this formula, so none was compared."], "values": {"formation_energy_eV_per_atom": -0.854, "energy_above_hull_meV_per_atom": 7, "cohesive_energy_eV_per_atom": 4.21, "band_gap_eV": 0.0, "states_at_fermi_level_per_eV_per_atom": 0.35, "unenhanced_sommerfeld_coefficient_mJ_per_K2_per_mol_of_atoms": 0.82, "density_g_per_cm3": 9.8, "volume_Å3_per_atom": 17.9, "magnetic_order": "none", "formation_energy_with_spin_orbit_eV_per_atom": -0.83, "band_gap_with_spin_orbit_eV": 0.0, "states_at_fermi_level_with_spin_orbit_per_eV_per_atom": 0.32, "dimensions_of_bonding": 3, "is_polar": false, "nearest_neighbours_Å": {"Pt–Zn": 2.52, "Mg–Zn": 2.83, "Y–Pt": 3.11}, "neighbours": {"Y": "6 Pt at 3.11 Å, 6 Zn at 3.19 Å and 2 Mg at 3.25 Å", "Mg": "6 Zn at 2.83 Å, 6 Pt at 2.90 Å and 2 Y at 3.25 Å", "Pt": "4 Zn (3 at 2.52 and 1 at 2.74 Å), 3 Mg at 2.90 Å and 3 Y at 3.11 Å", "Zn": "4 Pt (3 at 2.52 and 1 at 2.74 Å), 3 Mg at 2.83 Å and 3 Y at 3.19 Å"}, "shortest_distances_of_other_pairs_Å": {"Zn–Zn": 3.62, "Pt–Pt": 3.83}, "lowest_mixture_of_other_formulas": [{"formula": "MgPtZn", "space_group": "Imma", "share_of_atoms": 0.5, "formation_energy_eV_per_atom": -0.683, "structure_is_by_analogy": true}, {"formula": "YPtZn", "space_group": "Pnma", "share_of_atoms": 0.5, "formation_energy_eV_per_atom": -1.04, "structure_is_by_analogy": true}], "energy_above_that_mixture_meV_per_atom": 7}, "structure": {"cell": {"a": 4.365, "c": 6.509}, "sites": [["Y", "1a", 0, 0, 0], ["Mg", "1b", 0, 0, 0.5], ["Pt", "2d", "1/3", "2/3", 0.2788], ["Zn", "2d", "1/3", "2/3", 0.6993]], "relaxed_in": "r²SCAN", "before_relaxation": {"source": "a calculated one from the Alexandria database", "space_group": "P-3m1", "cell": {"a": 4.417, "c": 6.496}, "sites": [["Y", "1a", 0, 0, 0], ["Mg", "1b", 0, 0, 0.5], ["Pt", "2d", "1/3", "2/3", 0.2769], ["Zn", "2d", "1/3", "2/3", 0.7045]]}}, "notes_on_the_results": {"notes": ["No lower state came from starting with parallel spins."]}, "run_times": {"relaxation_and_ground_state": ["The learned potential PET-MAD, first guess at the structure, which DFT may not use (6 atoms): 12 s on 4 vCPUs (AMD EPYC).", "Our DFT code, r²SCAN single point, 5 runs (6 atoms): from 5 s (384 k-points, light settings) to 13 s (972 k-points) on 4 vCPUs (AMD EPYC), summing to 50 s.", "Our DFT code, r²SCAN relaxation (6 atoms, 450 k-points, 5 steps): 16 s on 4 vCPUs (AMD EPYC).", "Our DFT code, r²SCAN relaxation (6 atoms, 972 k-points, 5 steps): 11 s on 16 vCPUs (AMD EPYC).", "Our DFT code, r²SCAN single point with band energies (6 atoms, 450 k-points, bands at 254 k-points): 14 s on 4 vCPUs (AMD EPYC).", "Our DFT code, r²SCAN single point with density of states (6 atoms, 240 k-points, 1,920-point k-mesh for the density of states): 11 s on 4 vCPUs (AMD EPYC).", "Our DFT code, r²SCAN+SOC single point with density of states (6 atoms, 240 k-points, 1,920-point k-mesh for the density of states): 16 s on 16 vCPUs (AMD EPYC).", "Together these used 14 vCPU-minutes."]}}